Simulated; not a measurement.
{"formula": "Ca3Fe2O6", "space_group": "I4/mmm", "property": "lattice thermal conductivity", "of": {"temperature_K": 300}, "method": {"name": "harmonic phonons by finite displacements in r²SCAN+U", "program": "Our DFT code for the forces and phonopy 4.13 for the interpolation, with our own scripts for the force constants and sums", "known_error": "In our tests of r²SCAN, 11 of 136 crystals with a measured structure had an imaginary mode, and in 7 crystals whose lowest mode was at 20i to 73i cm⁻¹, VASP's lay within 9 cm⁻¹ of it."}, "notes": ["Its magnetic state has less symmetry than its space group, as has any distortion that comes with it, which can split modes, and where it makes two kinds of one named point, the softer is listed.", "Wavevectors q are in the reciprocal axes of the conventional cell.", "The remaining notes are on the crystal's structure and ground state.", "In our tests on oxides, the gap in r²SCAN with a U missed measured ones by 0.5 eV on average, and was about as often too wide as too narrow.", "r²SCAN+U can choose the wrong magnetic order, or give one to a crystal that really has none."], "caution": "Some of these results are doubtful; see the notes after them.", "structure": {"cell": {"a": 3.819, "c": 18.809}, "sites": [["Ca", "2a", 0, 0, 0], ["Ca", "4e", 0, 0, 0.1806], ["Fe", "4e", 0, 0, 0.399], ["O", "4e", 0, 0, 0.2992], ["O", "8g", 0, 0.5, 0.0817]], "relaxed_in": "r²SCAN+U (U = 2.5 eV on Fe)", "starting_structure": "a calculated one from the Open Quantum Materials Database"}, "values": {"conductivity_W_per_m_K": null}, "ground_state": {"method": "r²SCAN+U", "program": "our DFT code", "energy_above_hull_meV_per_atom": 43, "magnetic_order": "antiferromagnetic"}, "notes_on_the_results": {"notes": ["No conductivity was calculated, since the Boltzmann equation needs every phonon to be real.", "There are imaginary modes at 3 of the 5 wavevectors that were calculated. The lowest calculated mode is 114i cm⁻¹ at q = (1/2, 1/2, 0). It has 81% of its kinetic energy on O and 19% on Ca, and moves the atoms mostly perpendicular to c. O moves furthest. So the crystal would distort at 0 K, unless zero-point motion prevents it. Heat can make such a structure stable, which harmonic phonons can't show."]}, "run_times": {"this_property": ["Our DFT code, r²SCAN+U single point, 49 runs (spin-polarised): from 30 s (22 atoms, 96 k-points) to 1.7 min (44 atoms, 48 k-points) on 16 vCPUs, summing to 41 min.", "Our DFT code, PBEsol+U single point (22 atoms, 36 k-points, spin-polarised): 15 s on 4 vCPUs (AMD EPYC).", "Our DFT code, PBEsol+U single point (22 atoms, 189 k-points, spin-polarised): 17 s on 16 vCPUs (AMD EPYC).", "Our DFT code, PBEsol+U relaxation (22 atoms, 36 k-points, spin-polarised, 5 steps): 11 s on 16 vCPUs (AMD EPYC).", "Our DFT code, PBEsol+U single point with band energies, 3 runs (22 atoms, 189 k-points, spin-polarised): from 15 s (bands at 11 k-points) to 31 s (bands at 74 k-points) on 16 vCPUs (AMD EPYC), summing to 62 s.", "Our DFT code, PBEsol+U DFPT permittivity and Born charges with their ground state (22 atoms, 75 k-points, further k-points of its own for the field's response, spin-polarised): 42 s on 16 vCPUs (AMD EPYC).", "phonopy, phonon spectrum and thermal properties from given force constants (11 atoms): 8 s on 4 vCPUs (Intel Xeon).", "phonopy, phonon density of states from given force constants (11 atoms): 4 s on 4 vCPUs (Intel Xeon).", "Together these used 12 vCPU-hours."]}}